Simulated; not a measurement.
{"molecule": "AlCl(SMe)", "what": "The cross section and rate for the ionisation of chloro(methanethiolato)aluminium by electrons, with its polarisability, in the gas", "formula": "CH3AlClS", "ligands": {"SMe": "methanethiolato"}, "about": "Each species is calculated as one molecule in vacuum, in its lowest form found. Molecules are chosen to fill series, and some have never been made.", "series": ["The ions of MCl(SMe), in the gas", "The ions of Al(SMe)X, in the gas", "The ions of AlClX, in the gas"], "method": {"structure": "The lowest form found of the neutral, a doublet, from starts that the learned potential OrbMol-v2 proposed. It was relaxed in ωB97X-D3(BJ), in PySCF.", "cross_section": "The binary-encounter-Bethe (BEB) model of Kim and Rudd (Phys. Rev. A 50, 3954), a formula with no fitted constant, on the binding and kinetic energies of Hartree–Fock orbitals from PySCF 2.15.1. Those are in def2-TZVP. The level with the largest share (95%) of the orbital that ωB97X-D3(BJ)'s ion lacks is moved to ωB97M-V's vertical ionisation energy, as is any that lies above that, and the others keep Hartree–Fock's energies, which are often too deep. The rates depend strongly on those levels, so they're rougher than the peak. It's the total over all the ions that a collision gives, but leaves out excitation followed by autoionisation. Orbitals of like energies are listed together. Atoms beyond Ne have that basis uncontracted, and SBKJC core potentials, after Huo and Kim (Chem. Phys. Lett. 319, 576). Ionisation from those cores is left out.", "on_G₀W₀'s_levels": "The same sum, on ωB97X-D3(BJ)'s orbitals in that basis, with their binding energies from PySCF's G₀W₀ (density-fitted, by analytic continuation), and with no level moved. Each estimates a band of the photoelectron spectrum, without spin–orbit coupling, though beyond about 20 eV a real band often breaks up into satellites. Levels that DFT puts deeper than 40 eV only keep DFT's energies, and are marked so. A level's make-up is Löwdin's, in the free atoms' orbitals. Each spin has levels of its own, which only roughly stand for the ion's multiplets.", "dipole_and_polarisability": "ωB97M-V without its VV10 term, in PySCF, with all electrons in x2c-TZVPPall and diffuse functions. The polarisability is the electronic part alone, from the dipole in small static fields."}, "checks_against_measurements": ["On 13 measured peak cross sections of main-group molecules (etchants, CO2 and halides of Si, Ga, Ge and Sn), BEB on Hartree–Fock's levels is off by a mean of 1.54 Å² (20.6%), and it misses the limits that were set beforehand (20% in values, 50% in their differences, and 85% of those with the right sign). Its mean signed error is -9.8%, and its largest is 3.71 Å². Its differences between related molecules are 38% off, and 10 of the 11 that are clearly not zero have the right sign. On those 13, BEB on G₀W₀'s levels is off by 22.7%, and misses the limits too. On 7 more (alcohols, oxides of nitrogen and C2H2), which are too few to judge, the two are off by 12.5% and 20.6%, or 16.1% and 19.5% with a rough value for SiMe4.", "The rates, and the cross sections away from the peak, aren't checked.", "On 240 measured photoelectron bands up to 20 eV, of 50 small closed-shell molecules with no metal (matched in order), G₀W₀ is off by a mean of 0.24 eV (1.6%) and at most 1.0 eV, which passes the limit of 3% that was set beforehand. On 58 measured first bands of closed shells, many with heavy atoms, G₀W₀ is off by a mean of 0.15 eV (1.3%) and at most 0.5 eV, which passes the limit of 3% that was set beforehand. Radicals' aren't checked.", "On 16 measured polarisabilities (of hydrides, halides, three metallocenes and OsO4), ωB97M-V is off by a mean of 0.31 Å³ (3.6%), which passes the limit of 6% that was set beforehand, as do its trends. It had no case like this one, so this counts as unchecked."], "vertical_ionisation_energy_eV": {"ωB97M-V": 8.05, "PBE0-D3(BJ)": 8.21, "r²SCAN-D4": 8.22, "B2GP-PLYP-D3(BJ)": 8.13, "CCSD(T)": 8.16}, "Hartree–Fock_orbitals_[binding_eV,kinetic_eV,electrons]": [[8.9, 13.3, 1, "moved to the ionisation energy"], [10.0, 18.8, 2], [11.2, 20.3, 1], [11.6, 20.5, 1], [12.8, 22.1, 4], [13.8, 23.6, 2], [14.7, 21.0, 1], [15.3, 20.1, 1], [16.3, 24.5, 3], [16.6, 22.2, 1], [23.2, 22.3, 2], [28.0, 23.7, 2], [29.3, 14.2, 2], [306.4, 436.0, 2]], "BEB_cross_section_Å²": {"10 eV": 0.357, "12 eV": 1.11, "15 eV": 2.82, "20 eV": 5.98, "30 eV": 9.89, "50 eV": 12.6, "70 eV": 12.8, "100 eV": 12.0, "200 eV": 9.02, "500 eV": 5.07, "1000 eV": 3.01}, "its_peak": {"eV": 62, "Å²": 12.8}, "BEB_rate_coefficient_for_Maxwellian_electrons_m³_per_s": {"kT = 2 eV": {"value": 6.1e-16, "with_the_methods'_highest_and_lowest_ionisation_energies": [5.7e-16, 6.1e-16]}, "kT = 3 eV": {"value": 4e-15, "with_the_methods'_highest_and_lowest_ionisation_energies": [3.9e-15, 4e-15]}, "kT = 5 eV": {"value": 2.3e-14, "with_the_methods'_highest_and_lowest_ionisation_energies": [2.2e-14, 2.3e-14]}, "kT = 10 eV": {"value": 1e-13, "with_the_methods'_highest_and_lowest_ionisation_energies": [1e-13, 1e-13]}}, "on_G₀W₀'s_levels": {"G₀W₀_levels_[binding_eV,kinetic_eV,electrons,make-up]": [[8.5, 13.8, 1, "35% Al 3p, 34% Al 3s"], [9.7, 19.3, 2, "84% S 3p"], [10.8, 20.8, 1, "66% S 3p"], [11.1, 21.0, 1, "61% S 3p"], [12.1, 22.3, 4, "90% Cl 3p"], [13.2, 23.9, 2, "40% S 3p, 29% C 2p"], [14.0, 21.3, 1, "57% Cl 3p"], [14.4, 20.9, 1, "46% Cl 3p"], [15.2, 25.3, 2, "57% C 2p, 32% H 1s"], [15.4, 21.9, 2, "44% C 2p, 22% H 1s"], [20.5, 23.7, 2, "37% S 3s"], [24.2, 23.0, 1, "33% S 3s, 32% C 2s"], [24.2, 23.4, 1, "33% C 2s, 31% S 3s"], [24.9, 14.3, 2, "82% Cl 3s"], [280.4, 435.5, 2, "99% C 1s", "DFT's"]], "BEB_cross_section_Å²": {"10 eV": 0.297, "12 eV": 1.11, "15 eV": 3.14, "20 eV": 6.62, "30 eV": 10.9, "50 eV": 13.7, "70 eV": 13.9, "100 eV": 13.0, "200 eV": 9.68, "500 eV": 5.41, "1000 eV": 3.21}, "its_peak": {"eV": 62, "Å²": 14.0}, "BEB_rate_coefficient_for_Maxwellian_electrons_m³_per_s": {"kT = 2 eV": 6.1e-16, "kT = 3 eV": 4.3e-15, "kT = 5 eV": 2.5e-14, "kT = 10 eV": 1.1e-13}, "agreement": "Its first level, at 8.50 eV, is 6% above ωB97M-V's vertical ionisation energy. Its peak is 9% above that on Hartree–Fock's levels, and its rate at kT = 3 eV is 6% above theirs."}, "in_ωB97M-V": {"dipole_moment_D": 0.38, "mean_polarisability_Å³": 12.3}, "atoms_in_ωB97X-D3(BJ)_Å": "Al 0.000 0.000 0.000; Cl 0.936 -1.731 0.769; C -0.356 -1.867 -2.465; S -0.782 -0.147 -2.024; H -0.827 -2.573 -1.783; H 0.722 -2.016 -2.454; H -0.733 -2.033 -3.473", "run_times": ["ωB97X-D3(BJ) relaxations of a neutral species, with its vibrations, and its single points in four functionals and with spin–orbit coupling, and its ions at that structure, its Hartree–Fock orbitals and its dipole in small fields, in PySCF (7 atoms): 524 s on 4 vCPUs (Intel Xeon).", "ωB97X-D3(BJ) single points of a neutral and its cation, with the neutral's Hartree–Fock orbitals and G0W0 levels, in PySCF (7 atoms): 82 s on 4 vCPUs (Intel Xeon)."]}